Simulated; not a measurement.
{"formula": "AgRhS2", "space_group": "P2_1/m", "property": "band gap under pressure", "method": {"name": "r²SCAN, from cells of slightly less and more volume with the shape and atoms relaxed, at 0 K", "program": "dft", "known_error": "In our tests of r²SCAN on nine mostly stiff crystals without moments, the gap's dE/d ln V was on average 1.0 eV from the measured one and its dE/dP 7 meV per GPa, though a soft crystal's error per GPa can be many times that."}, "notes": ["The remaining notes are on the crystal's structure and ground state.", "r²SCAN puts Cu's and Ag's filled d levels too high, so such a compound's gap is typically 0.6 to 1.1 eV too narrow, and can close."], "caution": "Some of these results are doubtful; see the notes after them.", "structure": {"cell": {"a": 6.127, "b": 3.534, "c": 7.43, "beta": 105.97}, "sites": [["Ag", "2e", 0.2211, 0.25, 0.001], ["Rh", "2e", 0.7501, 0.25, 0.4971], ["S", "2e", 0.1362, 0.25, 0.6691], ["S", "2e", 0.3576, 0.25, 0.333]], "relaxed_in": "r²SCAN", "starting_structure": "a calculated one from the Open Quantum Materials Database"}, "values": {"gap_slope_with_pressure_meV_per_GPa": 4.6, "gap_slope_with_log_volume_eV": -0.43, "least_direct_gap_slope_with_log_volume_eV": 0.12, "hydrostatic_bulk_modulus_GPa": 94.3}, "ground_state": {"method": "r²SCAN", "program": "dft", "energy_above_hull_meV_per_atom": 0, "band_gap_eV": 0.9, "magnetic_order": "none"}, "notes_on_the_results": {"notes": ["With 2% less and more volume (steps of 0.02 in ln V), and the shape and atoms relaxed, the pressure changes by +1.97 and −1.81 GPa, which is a bulk modulus of 94.3 GPa. Each 1% of volume changes a by 0.43%, b by 0.44% and c by 0.15%, and the angles too.", "The r²SCAN gap changes by +8 meV when squeezed and by −9 meV when stretched, so dE/d ln V is −0.43 eV and dE/dP is 4.6 meV per GPa.", "The least direct gap changes by −3 meV when squeezed and by +2 meV when stretched, so its dE/d ln V is 0.12 eV and its dE/dP is −1.3 meV per GPa.", "A slope of under 1 eV in the volume is within the method's error, so even its sign is unsure."]}, "run_times": {"this_property": ["r²SCAN relaxation in a fixed cell, 9 runs (8 atoms, 240 k-points): from 7 s (1 step) to 13 s (4 steps) on 16 vCPUs (AMD EPYC), summing to 90 s.", "r²SCAN single point with band energies, 3 runs (8 atoms, 60 k-points, bands at 77 k-points): 12 to 14 s each on 4 vCPUs (AMD EPYC), summing to 39 s.", "Together these used 27 vCPU-minutes."]}}